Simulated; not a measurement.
{"material": "amorphous B₀.₆Sc₀.₄O₁.₅ on 4H-SiC", "family": "amorphous insulators on GaN and silicon carbide", "design": {"channel": "4H-SiC", "host": "B", "guest": "Sc", "share": 0.4, "nitrogen": 0}, "what": "band alignment of amorphous B₀.₆Sc₀.₄O₁.₅ on 4H-SiC(0001)", "method": "The line-up is the mean of 10 stacks in r²SCAN, and the insulator's edges are the median of 6 vibrating cells in dielectric-dependent PBE0. All were quenched with the learned potential PET-MAD. The channel's edges are HSE06's, with spin–orbit coupling. The code is our DFT code, but for the channel's lattice and spin–orbit shift and the permittivity, which are VASP's. The interfaces are abrupt, with no interlayer. A stack has a gap if r²SCAN gives it over 0.3 eV at its one k-point. The others are averaged in, and the barriers are unsound if they are the majority. The optical permittivity is from r²SCAN in VASP.", "check_against_measurements": {"summary": "Barriers for holes were compared with 18 photoemission values from three groups, mostly of simple oxides on GaN. A change of insulator within one group's values was 0.63 eV off, against 1.03 eV for predicting no change, but among the metal oxides alone it was hardly better than predicting no change. Barriers for electrons failed the same check (1.6 eV off, no better than no change), and oxynitrides, the interface's own dipole and the other properties are unchecked.", "properties": {"barrier for holes": {"bar": "missed, with an error in a change of 0.63 eV, where 0.5 was allowed and predicting no change gives 1.03", "least_change_taken_as_resolved": "0.65 eV"}}, "failed": {"barrier for electrons": "an error in a change of 1.63 eV, against a bar of 0.50 and 1.60 for predicting no change"}}, "known_limit": "Against 12 measured cases on GaN and SiC, ten of this method's conduction edges were within about 0.8 eV, as often high as low. MgO's was about 3 eV too low, and that of an oxide of Al and Ti 1.5 eV too high. So a change in the barrier for electrons between insulators was no better than predicting none.", "caveats": ["By our own rule, a cell is partly crystallised if its cations' strongest Bragg peak is over half a perfect crystal's. Glassy ones have 0.15 to 0.4 of it, and some lie between.", "The hybrid's gaps of these glasses can miss those of real films by about 2 eV either way. Silica's is 9.9 eV against a measured 8.9 (Afanas'ev and Stesmans, 2000), and MgO's barriers on GaN are 2.3 eV for holes and 0.1 for electrons, against a measured 1.2 and 2.8 (Supardan and colleagues, 2019)."], "percent_of_stacks_with_a_gap": 100.0, "channel_gap_ev": 3.137, "values": {"electron_barrier_ev": 1.767, "hole_barrier_ev": 2.852, "insulator_gap_ev": 7.756, "density_g_cm3": 2.461, "optical_permittivity": 2.789}, "standard_errors_of_sampling": {"electron_barrier_ev": 0.169, "hole_barrier_ev": 0.172, "insulator_gap_ev": 0.144, "density_g_cm3": 0.046, "optical_permittivity": 0.032}, "partly_crystallised_but_counted_with_the_rest": {"stacks": "0 of 10", "cells_of_the_glass": "0 of 6"}, "definitions": "The barrier for holes is the channel's valence edge less the insulator's, and that for electrons is the insulator's conduction edge less the channel's. By our own rule, the glass's valence edge passes over one filled level for every 20 anions, which in oxides usually puts it 0.2 to 0.7 eV under the highest, and with nitrogen can put it further. Its conduction edge passes over up to as many empty levels that are spread over fewer than ten atoms.", "run_times": ["r²SCAN and HSE06 on the channel's crystal in our DFT code (8 atoms): 8 s on 16 vCPUs (Intel Xeon).", "melt, quench and vibrations of the glass with PET-MAD, 6 runs (120 atoms): 2,357 to 3,299 s each on 4 vCPUs (AMD EPYC).", "r²SCAN relaxation of the glass in our DFT code, 6 runs (120 atoms): 150 to 556 s each on 16 vCPUs (AMD EPYC).", "levels of the glass in our DFT code, once with HSE06 and twice with dielectric-dependent PBE0, 6 runs (120 atoms): 279 to 596 s each on 16 vCPUs (AMD EPYC, Intel Xeon).", "melt and quench of the insulator on the channel with PET-MAD, 10 runs (290 atoms): 1,171 to 2,320 s each on 16 vCPUs (AMD EPYC, Intel Xeon).", "r²SCAN relaxation of the stack in our DFT code, 10 runs (386 atoms): 237 to 563 s each on 16 vCPUs (AMD EPYC, Intel Xeon)."]}